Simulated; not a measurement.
{"formula": "Hf2Ti4Ga3C3", "space_group": "C2/c", "property": "orbital make-up of the electronic states", "method": {"name": "r²SCAN, with Löwdin's projections of the states", "program": "our DFT code", "known_error": "In our tests on 61 crystals, our DFT code and VASP agreed within 0.05 eV on a centre and 1 point on a share nine times in ten, but another choice of orbitals often changes a share by 10 to 60% of itself, and typically moves a centre by 0.1 eV, or by 0.3 for an early metal's d and 0.7 for a metal's p."}, "notes": ["Our DFT code projects the states on free atoms' orbitals, made orthogonal by Löwdin's method, and our own script averages over energy, so counts and shares are approximate.", "A shell's centre is the mean energy of the middle 80% of its filled states, over all its element's atoms, and its marks are the means around their 10% and 90% points. Its count includes its share of the bonds, so a formally empty shell has one too.", "Energies are from the Fermi level, and states are counted down to −17 eV. A shell may have gaps between its marks, so its centre is a mean and needn't be a level. Weight in a distant band can pull a mark far out, and the centre too.", "Densities of states are of both spins, and are converged to about 5%, except beside narrow peaks and in dips. Those at the Fermi level are averaged over about 0.1 eV, so beside a steep edge they take in its tail.", "The rest of the states lies in shells that aren't named, such as most elements' outer s, or in no orbital, as between the atoms. Most metals' empty p shells aren't projected on, so their neighbours' counts and shares take in part of that weight.", "These states are calculated without spin–orbit coupling, which would split Hf 5d."], "structure": {"cell": {"a": 9.4, "b": 5.428, "c": 13.777, "beta": 103.09}, "sites": [["Hf", "8f", 0.0494, 0.0823, 0.9001], ["Ti", "8f", 0.1104, 0.4145, 0.0818], ["Ti", "8f", 0.2241, 0.4177, 0.4182], ["Ga", "4e", 0, 0.499, 0.25], ["Ga", "8f", 0.2087, 0.1251, 0.2501], ["C", "4c", 0.25, 0.25, 0], ["C", "8f", 0.0838, 0.2514, 0.5]], "relaxed_in": "r²SCAN", "starting_structure": "a calculated one from the Open Quantum Materials Database"}, "values": {"filled_shells": {"Hf 5d": {"electrons_per_atom": 2.9, "centre_eV": null, "lower_mark_eV": null, "upper_mark_eV": -0.6}, "Ti 3d": {"electrons_per_atom": 2.8, "centre_eV": -2.39, "lower_mark_eV": null, "upper_mark_eV": -0.5}, "Ga 4s": {"electrons_per_atom": 1.1, "centre_eV": -6.37, "lower_mark_eV": -9.0, "upper_mark_eV": -2.8}, "Ga 4p": {"electrons_per_atom": 2.4, "centre_eV": -2.82, "lower_mark_eV": null, "upper_mark_eV": -0.9}, "C 2p": {"electrons_per_atom": 3.3, "centre_eV": -3.55, "lower_mark_eV": -5.0, "upper_mark_eV": -2.3}}, "states_at_the_fermi_level_per_eV_per_atom": 0.38, "mean_states_per_eV_per_atom_in_ranges_from_the_fermi_level": {"−1.5 to 0 eV": 0.51, "−0.3 to 0 eV": 0.4, "0 to 0.3 eV": 0.36, "0 to 1.5 eV": 0.45}, "shares_at_the_fermi_level_percent": {"Ti 3d": 53, "Hf 5d": 25, "Ga 4p": 12, "C 2p": 3, "Ga 4s": 2, "the rest": 5}, "states_at_the_fermi_level_per_eV_per_atom_of_its_element": {"Hf 5d": 0.56, "Ti 3d": 0.6, "Ga 4s": 0.032, "Ga 4p": 0.18, "C 2p": 0.048}}, "ground_state": {"method": "r²SCAN", "program": "our DFT code", "energy_above_hull_meV_per_atom": 0, "magnetic_order": "none"}, "notes_on_the_results": {"notes": ["Part of Hf 5d lies far down, among the s bands, which pull its lower mark down to −8.5 eV, and can pull its centre too, which comes out at −2.95 eV, so neither is given as a value.", "Part of Ti 3d lies far down, among the s bands, which pull its lower mark down to −6.5 eV, so that isn't given as a value.", "Part of Ga 4p lies far down, among the s bands, which pull its lower mark down to −7.3 eV, so that isn't given as a value.", "Within 1.5 eV of the Fermi level the density of states, per eV and atom and averaged over about 0.1 eV, is highest (0.93) at −1.40 eV. It stays above half of that from −1.88 to −0.93 eV, which reaches beyond those 1.5 eV. Within 1.5 eV of the Fermi level it is lowest (0.29) at −0.55 eV."]}, "run_times": {"this_property": ["Our DFT code, r²SCAN single point with density of states (24 atoms, 192 k-points, 980-point k-mesh for the density of states): 1.8 min on 16 vCPUs (AMD EPYC)."]}}